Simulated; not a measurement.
{"series": "Permittivity and gap: a (hkl) superlattice of rutile TiO₂ and SnO₂, with 7 and 1 planes of cations in turn, stress-free", "what_changes": "the layers' plane", "about": "These values are gathered from the members' own records, and the series may have further members that aren't given here. A pair of members is compared in the methods that have both. The methods disagree on it if two put it in opposite orders, each by more than any stated margin, and it's otherwise too close to tell if one is within that margin. Signs are counted likewise. A percentage is null where the mean size is within the margin. Agreement between methods doesn't show that they're right.", "quantities": [{"methods_and_checks": ["DFT in VASP at 0 K, in small ordered cells, from structures that the learned potential PET-MAD proposed. Each functional has its own relaxations. A ferroelectric cell's permittivity is that of one frozen domain. So a dopant or strain that makes it more polar can lower it here, and yet raise it at room temperature, by bringing the Curie point nearer. No such permittivity has a check against measurements. Of the checks against measurements that bear on such cells, r²SCAN+rVV10 passed 1 and missed 2, as the members' records say. None was of a superlattice. Undoped rutile TiO₂ is much too soft here. Its permittivity in r²SCAN+rVV10 is about 270 along a and 440 along c, against a measured 90 and 167 at room temperature, and 115 and 251 at 4 K (Samara and Peercy). So it probably turns polar too readily with strain or dopants. In PBEsol even the stress-free crystal distorts, by its vibration at (½, ½, ¼), which the real one doesn't."], "members": [{"member": "(001)", "r²SCAN+rVV10": 4.8, "PBEsol": 3.8, "LDA": 5.1}, {"member": "(100)", "note": "By formal charges, its ions' shifts give a polarisation in µC/cm² of 0 in r²SCAN+rVV10, 11.7 in PBEsol and 0 in the LDA. Its own record lists a doubt.", "r²SCAN+rVV10": 13.7, "PBEsol": 13.5, "LDA": 14.7}], "agreement": {"margin": 0.4, "all methods": {"on_each_member's_sign": {"agree": 2, "disagree": 0}, "on_each_pair's_order": {"agree": 1, "disagree": 0}}, "PBEsol against r²SCAN+rVV10": {"on_each_member's_sign": {"agree": 2, "disagree": 0}, "on_each_pair's_order": {"agree": 1, "disagree": 0}, "mean_difference": -0.6, "mean_absolute_difference_as_percent_of_the_mean_size": 6.5, "mean_absolute_difference_in_changes_between_members_as_percent_of_their_mean_size": 9.0}, "LDA against r²SCAN+rVV10": {"on_each_member's_sign": {"agree": 2, "disagree": 0}, "on_each_pair's_order": {"agree": 1, "disagree": 0}, "mean_difference": 0.65, "mean_absolute_difference_as_percent_of_the_mean_size": 7.0, "mean_absolute_difference_in_changes_between_members_as_percent_of_their_mean_size": 7.9}}}, {"methods_and_checks": ["DFT in VASP at 0 K, in small ordered cells, from structures that the learned potential PET-MAD proposed. Each functional has its own relaxations. A ferroelectric cell's permittivity is that of one frozen domain. So a dopant or strain that makes it more polar can lower it here, and yet raise it at room temperature, by bringing the Curie point nearer. No such permittivity has a check against measurements. Of the checks against measurements that bear on such cells, r²SCAN+rVV10 passed 1 and missed 2, as the members' records say. None was of a superlattice. Undoped rutile TiO₂ is much too soft here. Its permittivity in r²SCAN+rVV10 is about 270 along a and 440 along c, against a measured 90 and 167 at room temperature, and 115 and 251 at 4 K (Samara and Peercy). So it probably turns polar too readily with strain or dopants. In PBEsol even the stress-free crystal distorts, by its vibration at (½, ½, ¼), which the real one doesn't."], "members": [{"member": "(001)", "r²SCAN+rVV10": 4.9, "PBEsol": 4.5, "LDA": 4.7}, {"member": "(100)", "note": "By formal charges, its ions' shifts give a polarisation in µC/cm² of 0 in r²SCAN+rVV10, 11.7 in PBEsol and 0 in the LDA. Its own record lists a doubt.", "PBEsol": 5.0, "LDA": 3.9}]}, {"quantity": "the permittivity between fields of ±1 MV/cm normal to the layers", "methods_and_checks": ["DFT in VASP at 0 K, in small ordered cells, from structures that the learned potential PET-MAD proposed. Each functional has its own relaxations. Of the checks against measurements that bear on such cells, r²SCAN+rVV10 passed none and missed 1, as the members' records say. None was of a superlattice."], "members": [{"member": "(001)", "r²SCAN+rVV10": 178.0, "PBEsol": 206.0, "LDA": 170.0}, {"member": "(100)", "note": "Its own record lists a doubt.", "r²SCAN+rVV10": 72.7, "PBEsol": 74.4, "LDA": 67.7}], "agreement": {"margin": 5.1, "all methods": {"on_each_member's_sign": {"agree": 2, "disagree": 0}, "on_each_pair's_order": {"agree": 1, "disagree": 0}}, "PBEsol against r²SCAN+rVV10": {"on_each_member's_sign": {"agree": 2, "disagree": 0}, "on_each_pair's_order": {"agree": 1, "disagree": 0}, "mean_difference": 14.9, "mean_absolute_difference_as_percent_of_the_mean_size": 11.8, "mean_absolute_difference_in_changes_between_members_as_percent_of_their_mean_size": 25.0}, "LDA against r²SCAN+rVV10": {"on_each_member's_sign": {"agree": 2, "disagree": 0}, "on_each_pair's_order": {"agree": 1, "disagree": 0}, "mean_difference": -6.5, "mean_absolute_difference_as_percent_of_the_mean_size": 5.2, "mean_absolute_difference_in_changes_between_members_as_percent_of_their_mean_size": 2.8}}}, {"quantity": "the gap, in eV", "methods_and_checks": ["DFT in VASP at 0 K, in small ordered cells, from structures that the learned potential PET-MAD proposed. Each functional has its own relaxations, but for the hybrids and any G₀W₀, which are on the r²SCAN+rVV10 structures. Of the checks against measurements that bear on such cells, HSE06 passed 1 and missed none, as the members' records say. None was of a superlattice."], "members": [{"member": "(001)", "r²SCAN+rVV10": 2.27, "PBEsol": 1.91, "LDA": 1.85, "HSE06": 3.48, "dielectric-dependent hybrid": 3.18}, {"member": "(100)", "note": "Its own record lists a doubt.", "r²SCAN+rVV10": 2.23, "PBEsol": 1.96, "LDA": 1.85, "HSE06": 3.43, "dielectric-dependent hybrid": 3.1}], "agreement": {"margin": 0.02, "all methods": {"on_each_member's_sign": {"agree": 2, "disagree": 0}, "on_each_pair's_order": {"agree": 0, "disagree": 1}}, "PBEsol against r²SCAN+rVV10": {"on_each_member's_sign": {"agree": 2, "disagree": 0}, "on_each_pair's_order": {"agree": 0, "disagree": 1}, "mean_difference": -0.315, "mean_absolute_difference_as_percent_of_the_mean_size": 14.0, "mean_absolute_difference_in_changes_between_members_as_percent_of_their_mean_size": 225.0}, "LDA against r²SCAN+rVV10": {"on_each_member's_sign": {"agree": 2, "disagree": 0}, "on_each_pair's_order": {"agree": 0, "disagree": 0, "too_close_to_tell": 1}, "mean_difference": -0.4, "mean_absolute_difference_as_percent_of_the_mean_size": 17.8}, "HSE06 against r²SCAN+rVV10": {"on_each_member's_sign": {"agree": 2, "disagree": 0}, "on_each_pair's_order": {"agree": 1, "disagree": 0}, "mean_difference": 1.21, "mean_absolute_difference_as_percent_of_the_mean_size": 53.6, "mean_absolute_difference_in_changes_between_members_as_percent_of_their_mean_size": 25.0}, "dielectric-dependent hybrid against r²SCAN+rVV10": {"on_each_member's_sign": {"agree": 2, "disagree": 0}, "on_each_pair's_order": {"agree": 1, "disagree": 0}, "mean_difference": 0.89, "mean_absolute_difference_as_percent_of_the_mean_size": 39.6}}}]}